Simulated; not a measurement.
{"formula": "MgSiO3", "space_group": "R-3", "property": "the elastic constants, and the bulk, shear and Young's moduli", "method": {"name": "small strains, starting from the crystal as relaxed in optB86b-vdW", "program": "VASP 6.6.1", "run_in": "optB86b-vdW", "as_run": ["VASP strained the relaxed crystal, in optB86b-vdW."], "in_general": "The cell is strained slightly along each independent direction, its atoms are relaxed, and the elastic constants are read from the stresses, in the ground state's own method and magnetic order. The moduli are Hill's means for a dense polycrystal at 0 K. They say how a perfect crystal gives at first, and nothing of when it yields or breaks. Our DFT code, VASP or ABINIT gives the forces and stresses, and our own scripts fit the constants to them. Outside our DFT code they also relax the atoms, and they correct VASP's stress for its cutoff."}, "notes": ["VASP strained the relaxed crystal, in optB86b-vdW."], "structure": {"cell": {"a": 4.765, "c": 13.618}, "sites": [["Mg", "6c", 0, 0, 0.1399], ["Si", "6c", 0, 0, 0.3425], ["O", "18f", 0.0116, 0.3808, 0.9261]], "relaxed_in": "optB86b-vdW", "starting_structure": "a calculated one from the Materials Project"}, "values": {"bulk_modulus_in_GPa": 198, "shear_modulus_in_GPa": 125, "Young's_modulus_in_GPa": 309}, "notes_on_the_results": {"notes": ["Elastic constants in GPa (atoms relaxed under strains of about 1%, x along a and y in the plane of a and b): C₁₁ = 432, C₁₂ = 143, C₁₃ = 76.6, C₃₃ = 348, C₄₄ = 102, C₁₄ = 16.0, C₁₅ = 26.2.", "A polycrystal, by Hill's mean: bulk modulus 198 GPa, shear modulus 125 GPa, Young's modulus 309 GPa, Poisson's ratio 0.24."]}, "run_times": {"this_calculation": ["The learned potential PET-OMat, finite-difference Hessian to precondition DFT's relaxation, 4 runs (10 atoms): 9 to 12 s each on 4 vCPUs (Intel Xeon), summing to 42 s.", "VASP, optB86b-vdW relaxation in a fixed cell for the elastic constants, 4 runs (10 atoms, 6×6×6 k-mesh): from 2.4 min (2 steps) to 4.7 min (3 steps) on 16 vCPUs (Intel Xeon), summing to 14 min.", "Together these used 3.9 vCPU-hours."]}}